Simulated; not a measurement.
{"formula": "CuAu2F12", "space_group": "C2/c", "property": "electric field gradients and quadrupole couplings", "method": {"name": "r²SCAN+U (U = 3 eV on Cu)", "program": "dft", "known_error": "These runs use the DFT code's usual PAW data, as the ground state did."}, "notes": ["The gradients are for atoms at rest. Vzz is the tensor's principal value of largest size. A coupling is the size of eQVzz/h, for the isotope's tabulated quadrupole moment Q (Stone, IAEA, INDC(NDS)-0833, 2021). A site's number counts its element's sites in the structure's order.", "Spin–orbit coupling is left out, which can move the gradients at and beside Au. In our tests it moved some heavy elements' by next to nothing, and Bi's in Bi₂Se₃ by over half.", "The gradients are those of the magnetic state, whose order, uneven filling of the orbitals or slight distortion can give a site a gradient or an asymmetry that the structure's symmetry forbids. Where it makes a site's atoms differ, the largest is given. An NQR line leaves out the hyperfine field of that order, which would split it.", "The remaining notes are on the crystal's structure and ground state.", "In our tests on five chlorides and bromides, the gap in r²SCAN with a U was up to 1.5 eV too narrow. We have tested no fluoride, whose gap may be several eV too narrow.", "r²SCAN+U can choose the wrong magnetic order, or give one to a crystal that really has none.", "Where Cu is beyond divalent, the gap and the moments can be false: r²SCAN with a U gave both to LaCuO₃, whose films are paramagnetic metals (Wang et al., arXiv:2504.07369, 2025)."], "caution": "The crystal's structure or ground state is in some doubt; see the notes after the results.", "values": {"sites": {"Cu": {"Vzz_1e21_V_per_m2": -28.4, "asymmetry": 0.03, "isotope": "63Cu", "quadrupole_coupling_size_MHz": 151, "highest_NQR_line_MHz": 75.5}, "Au": {"Vzz_1e21_V_per_m2": -10.0, "asymmetry": 0.44, "Vzz_axis": "towards a neighbouring F", "isotope": "197Au", "quadrupole_coupling_size_MHz": 133, "highest_NQR_line_MHz": 68.5}, "F1": {"Vzz_1e21_V_per_m2": 26.6, "asymmetry": 0.12}, "F2": {"Vzz_1e21_V_per_m2": 23.3, "asymmetry": 0.33}, "F3": {"Vzz_1e21_V_per_m2": 34.6, "asymmetry": 0.01}, "F4": {"Vzz_1e21_V_per_m2": 23.5, "asymmetry": 0.33}, "F5": {"Vzz_1e21_V_per_m2": 35.9, "asymmetry": 0.01}, "F6": {"Vzz_1e21_V_per_m2": 35.9, "asymmetry": 0.03}}}, "structure": {"cell": {"a": 10.306, "b": 8.396, "c": 9.828, "beta": 114.63}, "sites": [["Cu", "4e", 0, 0.1761, 0.25], ["Au", "8f", 0.2497, -0.0008, 0.6265], ["F", "8f", 0.1298, 0.159, 0.4891], ["F", "8f", 0.123, -0.0064, 0.731], ["F", "8f", 0.1338, 0.3437, 0.7398], ["F", "8f", 0.1293, 0.3362, 0.2358], ["F", "8f", 0.134, 0.1579, 0.9968], ["F", "8f", 0.1296, 0.4943, 0.4732]], "relaxed_in": "r²SCAN+U (U = 3 eV on Cu)", "starting_structure": "a guess, made by putting other elements into another crystal's structure, and relaxing or resizing it with learned potentials"}, "ground_state": {"method": "r²SCAN+U", "program": "dft", "energy_above_hull_meV_per_atom": 0, "magnetic_order": "ferromagnetic", "kind_of_order_is_decided_in_this_method": false}, "notes_on_the_results": {"notes": ["By Löwdin's projections in the DFT code, Au's d orbitals hold 8.24 electrons, and dxy + dx²−y² − (dxz + dyz)/2 − dz² is −0.03, with z along the axis of Vzz. These counts move charge from anions to cations, so they compare only between sites with like neighbours, and to about 0.03 electron. A positive imbalance makes Vzz more positive, but uneven p orbitals, which aren't counted, often outweigh it.", "The gradient at Au is less sure than the known error says. Those of linear gold(I) were 11 to 38% too small, and those of square-planar gold(III) up to 1.9 mm/s off, most of all where the measured one is near zero.", "The remaining notes are on the crystal's structure and ground state.", "The magnetic order is undecided, since the lowest states are too close to rank with confidence.", "The gap depends on the order: in r²SCAN+U and on the same k-points, another state, with opposed spins and no net moment, has a gap that is 0.07 eV wider.", "The electrons with a U may settle in several states, and this is the lowest that a search found in this cell."]}, "run_times": {"this_property": ["r²SCAN+U single point with electric field gradients (30 atoms, 120 k-points, spin-polarised): 94 s on 16 vCPUs (Intel Xeon).", "r²SCAN+U single point (30 atoms, 120 k-points, spin-polarised): 2.5 min on 16 vCPUs (AMD EPYC).", "Together these used 65 vCPU-minutes."]}}